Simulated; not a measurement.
{"formula": "Ag2CrO4", "space_group": "Pnma", "property": "relaxed structure and ground state", "method": {"name": "rVV10", "program": "VASP 6.6.1", "in_general": "The crystal is relaxed with density functional theory in VASP, a plane-wave PAW code, using rVV10, a nonlocal van der Waals functional, with spin. DFT starts from a learned potential's guess (PET-MAD or PET-OMat) where that lies near the starting structure, and from the starting structure too where the guess goes far. A few collinear magnetic orders are tried wherever a moment survives, and the relaxation keeps the starting symmetry unless such an order lowers it. All this is at 0 K, for perfectly ordered crystals, without zero-point energy, spin–orbit coupling or a Hubbard U. VASP gives the energies, forces and stresses, and our own optimiser moves the atoms and the cell, with the stress corrected for the finite cutoff."}, "values": {"volume_Å3_per_atom": 14.1, "density_g_per_cm3": 5.58, "formation_energy_eV_per_atom": -1.226, "band_gap_eV": 1.22, "least_direct_gap_eV": 1.28, "magnetic_order": "none"}, "structure": {"cell": {"a": 10.085, "b": 6.988, "c": 5.603}, "sites": [["Ag", "4a", 0, 0, 0], ["Ag", "4c", 0.1423, 0.25, 0.5054], ["Cr", "4c", 0.3187, 0.25, 0.0232], ["O", "4c", 0.1527, 0.25, 0.0807], ["O", "4c", 0.3507, 0.25, 0.7295], ["O", "8d", 0.1137, 0.5547, 0.649]], "relaxed_in": "rVV10", "starting_structure": "a measured one from the Crystallography Open Database", "before_relaxation": {"space_group": "Pnma", "cell": {"a": 10.063, "b": 7.029, "c": 5.54}, "sites": [["Ag", "4a", 0, 0, 0], ["Ag", "4c", 0.134, 0.25, 0.4967], ["Cr", "4c", 0.3161, 0.25, 0.0161], ["O", "4c", 0.1506, 0.25, 0.0677], ["O", "4c", 0.3502, 0.25, 0.7211], ["O", "8d", 0.1155, 0.5647, 0.6417]]}}, "measured": ["Measured at an unlisted temperature: a = 10.063 Å, b = 7.029 Å and c = 5.540 Å (Hackert and Jacobson, Journal of Solid State Chemistry, 1971; COD 1509782). The relaxed volume is 0.8% larger. In the measured cell, the relaxed fractional coordinates put every atom within 0.10 Å of its measured place."], "notes_on_the_results": {"notes": ["Relaxed Ag₂CrO₄: space group Pnma, 28 atoms in the primitive cell, 14.10 Å³ per atom, 5.58 g/cm³", "Neighbours: Ag1 has 6 O (2 at 2.31, 2 at 2.37 and 2 at 2.64 Å) [AgO₆ octahedron, uneven bonds]. Ag2 has 4 O (2 at 2.29, 1 at 2.38 and 1 at 2.45 Å) [AgO₄, with angles of 86, 111, 118 and 136°]. Cr has 4 O (3 at 1.68 and 1 at 1.71 Å) [CrO₄ tetrahedron]. O1 has 1 Cr at 1.71 Å and 3 Ag (2 at 2.37 and 1 at 2.38 Å). O2 has 1 Cr at 1.68 Å and 3 Ag (1 at 2.45 and 2 at 2.64 Å). O3 has 1 Cr at 1.68 Å and 2 Ag at 2.29 and 2.31 Å. The shortest Ag–Cr distance is 3.23 Å and Ag–Ag 3.49 Å.", "DFT ends in this structure both from the starting structure and from a learned potential's guess.", "Formation energy: −1.226 eV per atom, from fcc Ag (space group Fm-3m), antiferromagnetic bcc Cr (space group Im-3m) and O₂ molecules.", "Magnetism: no moments. No lower state came from starting with parallel or opposed spins.", "Band gap (rVV10): 1.22 eV, indirect, from Γ to a point near k = (0, 0, 0.37). The least direct gap is 1.28 eV, at a point near k = (0, 0, 0.3). Here k is in the reciprocal axes of the conventional cell."]}, "run_times": {"this_calculation": ["The learned potential PET-OMat, first guess at the structure, which DFT may not use (28 atoms): 11 s on 4 vCPUs (AMD EPYC).", "VASP, rVV10 single point, 5 runs (28 atoms): from 1.8 min (12 k-points, light settings) to 4.9 min (48 k-points) on 32 vCPUs, summing to 17 min.", "The learned potential PET-OMat, finite-difference Hessian to precondition DFT's relaxation, 2 runs (28 atoms): 9 to 15 s each on 4 vCPUs.", "VASP, rVV10 relaxation, 2 runs (28 atoms, 5 steps): 9.1 min (12 k-points) and 11 min (18 k-points) on 32 vCPUs.", "VASP, rVV10 single point with band energies (28 atoms, 24 k-points, bands at 85 k-points): 15 min on 32 vCPUs (AMD EPYC).", "Together these used 28 vCPU-hours."]}}